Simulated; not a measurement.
{"formula": "YNiRh2Si2", "space_group": "Imma", "property": "plasma frequency and Fermi velocity", "method": {"name": "r²SCAN", "program": "The DFT code and BoltzTraP2 26.3.1", "known_error": "In our tests on 28 metals, its plasma frequencies missed the measured ones by 13% in the median and were mostly too high, most of all in the magnets Fe and FeSn, at 1.7 and 2.6 times the measured."}, "notes": ["BoltzTraP2 interpolated the bands from 1352 irreducible k-points. The sums over the Fermi surface are at 300 K, without spin–orbit coupling. The plasma frequency is Drude's, unscreened. All electrons are taken to have one mean free path λ, which isn't calculated. Correlations that make electrons heavier are left out."], "values": {"plasma_frequency_eV": 2.96, "rms_fermi_velocity_1e5_m_per_s": 4.0, "resistivity_times_mean_free_path_1e-16_ohm_m2": 24.1, "lowest_plasma_frequency_eV": 2.85, "highest_plasma_frequency_eV": 3.14, "resistivity_times_mean_free_path_along_best_axis_1e-16_ohm_m2": 22.5, "resistivity_times_mean_free_path_along_worst_axis_1e-16_ohm_m2": 27.1}, "structure": {"cell": {"a": 7.13, "b": 9.067, "c": 5.562}, "sites": [["Y", "4e", 0, 0.25, 0.7142], ["Ni", "4c", 0.25, 0.25, 0.25], ["Rh", "8f", 0.2827, 0, 0], ["Si", "8h", 0, 0.0879, 0.1979]], "relaxed_in": "r²SCAN", "starting_structure": "a calculated one, made by putting other elements into a structure from the Materials Project or the Crystallography Open Database and relaxing it with the learned potential PET-OMat"}, "ground_state": {"method": "r²SCAN", "program": "dft", "energy_above_hull_meV_per_atom": 11, "magnetic_order": "none"}, "notes_on_the_results": {"notes": ["The plasma frequency is 3.14 eV along a, 2.89 along c and 2.85 along b, with a root mean square of 2.96. On their own k-mesh, these sums have 0.31 states per eV and atom at the Fermi level.", "The resistivity times λ is 22.5 × 10⁻¹⁶ Ω m² along a, 23.1 along c and 27.1 along b, with a harmonic mean of 24.1."]}, "run_times": {"this_property": ["r²SCAN single point with band energies, 8 runs (12 atoms, 288 k-points): from 11 s (bands at 89 k-points) to 33 s (bands at 676 k-points) on 16 vCPUs (AMD EPYC), summing to 3.2 min.", "BoltzTraP2, band interpolation and Boltzmann transport, 4 runs (12 atoms, 6 bands): from 3 s (195 irreducible k-points) to 10 s (1,352 irreducible k-points) on 4 vCPUs (AMD EPYC), summing to 23 s.", "Together these used 53 vCPU-minutes."]}}